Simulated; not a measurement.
{"formula": "Al2O3", "space_group": "R-3c", "property": "point defect", "of": {"defect": "Ge on Al's site"}, "method": {"name": "HSE06 supercell at one k-point, with the atoms relaxed from where r²SCAN left them after a search in PBEsol, and corrected for its size, with r²SCAN's changes of energy in a larger supercell of 190 atoms", "program": "VASP 6.6.1, with our DFT code for the band gap and the permittivities, and pydefect 0.10.1 for the correction", "known_error": "Twenty donors' levels were 0.13 eV from measured ones on average, but the eight deeper than 0.1 eV were 0.3 off and the worst 1.2; those tests had no larger supercell and no relaxation in the hybrid. This method failed a later check on impurities of many sorts, though it would have passed without the cases in Ge. It missed 11 of 52 measured levels, and we allowed at most a fifth. With each missed one put at a band edge, it was off by 17% of the gap on average, and a guess of mid-gap by 24%. That leaves out 54 more, which it hadn't settled or hadn't been run for. Of the 33 in hosts other than Ge it missed 2, and was off by 9%, against that guess's 24%."}, "notes": ["Charges from +1 to −3 were calculated, in a supercell of 80 atoms whose images lie 9.5 Å apart. There, at one mean-value k-point, away from Γ, VASP relaxed 23 defect structures with PBEsol, and then, with r²SCAN, the best at each charge that the defect held. A relaxation stops, often at its first step in the second functional, once it is predicted to gain under 4 meV more in the first or 8 meV in the second, and that gain is counted. One that runs out of steps may have up to 50 meV left. The size correction (after Kumagai and Oba) uses a static permittivity of 9.3 to 11.3 by axis.", "Only the nearest neighbours are listed, so longer bonds may be left out.", "The remaining notes are on the crystal's structure and ground state.", "The gap in r²SCAN is typically 20 to 30% too narrow, by our tests."], "caution": "Some of these results are doubtful; see the notes after them.", "structure": {"cell": {"a": 4.759, "c": 12.995}, "sites": [["Al", "12c", 0, 0, 0.1481], ["O", "18e", 0.3064, 0, 0.25]], "relaxed_in": "r²SCAN", "starting_structure": "a measured one from the Crystallography Open Database"}, "values": {"host_band_gap_eV": 8.09, "stable_charges": [1, -1, -3], "further_charges_may_be_stable": true, "transition_levels": [{"charges": "+1/-1", "above_valence_band_eV": 5.56, "below_conduction_band_eV": 2.53}, {"charges": "-1/-3", "above_valence_band_eV": 7.81, "below_conduction_band_eV": 0.28}]}, "ground_state": {"method": "r²SCAN", "program": "our DFT code", "energy_above_hull_meV_per_atom": 0, "magnetic_order": "none"}, "notes_on_the_results": {"notes": ["VASP then relaxed the perfect cell and five of the defect's structures in HSE06, on the same lattice. The perfect cell's atoms hardly moved. The valence-band top is the perfect cell's highest level, moved by r²SCAN's step from its k-point to the true top, and the gap of 8.1 eV is HSE06's by our DFT code.", "With r²SCAN, VASP also relaxed the states that are stable or nearly so in a larger supercell, of 190 atoms whose images lie 12.7 Å apart, and corrected them likewise. That changed their energies by −0.01 eV at +1, −0.03 eV at 0, −0.15 eV at −1, −0.26 eV at −2 and −0.32 eV at −3. HSE06 wasn't run in that cell, and its energies at those charges are given the same changes. A still larger cell might move a level by up to as much again, either way.", "As the Fermi level rises through the gap, the defect's charge goes from +1 to −1, then −3. (+1/−1) lies 5.56 eV above the valence-band top and 2.53 eV below the conduction-band bottom. It takes more than one electron at once (negative U), and there the charge 0 lies 0.30 eV higher. (−1/−3) lies 7.81 eV above the valence-band top and 0.28 eV below the conduction-band bottom. It takes more than one electron at once, but there the charge −2 lies 0.05 eV higher, so near that a negative U isn't shown.", "Counting from the valence-band top, the study from r²SCAN's energies, in the same gap, has (+1/−1) at 5.65 eV; (−1/−2) at 7.94 eV; (−2/−3) at 8.01 eV.", "At a charge of +1, it has 6 O at 1.85 to 1.96 Å, where Al had 6 O at 1.86 to 1.97 Å. At a charge of −1, it has 6 O at 2.06 to 2.29 Å, where Al had 6 O at 1.86 to 1.97 Å, and lies 0.3 Å off the site. At a charge of −3, it has 3 O at 2.06 Å and 1 Al at 2.47 Å, where Al had 6 O at 1.86 to 1.97 Å (of which 3 O are now 2.75 Å away), and lies 0.7 Å off the site.", "The defect's own relaxation in HSE06 gained 0.00 eV at +1, 0.00 eV at 0, 0.01 eV at −1, 0.00 eV at −2 and 0.02 eV at −3.", "The following capture's numbers are only for information, and aren't settled, since one of its two states isn't counted as stable. At a charge of −1 the defect can capture a hole from the valence-band top, which frees 5.26 eV. The atoms then move, by 2.0 amu^½ Å in mass-weighted distance, and give 1.62 eV to phonons, so the emission peaks at 3.64 eV. Of that relaxation, 0.50 eV is the correction for the cell's size, mostly for the ions' polarisation beyond it. The motion and its forces are only those within the cell. By the forces that set off that motion, the phonons' mean energy is 76 meV, and so the Huang–Rhys factor is 21. That makes the band 0.83 eV wide at half its height in the cold, and 0.87 eV at 300 K. The two states' parabolas cross 2.1 eV up, which is the classical barrier to capture without light. Any error in HSE06's gap passes into these energies. This capture is at the level (0/−1), 5.26 eV above the valence-band top and 2.83 eV below the conduction-band bottom. That isn't among the levels above, since the state at a charge of 0 misses being stable by 0.30 eV where it comes nearest. In that state, with one unpaired electron and 41% of the atoms' spin on one Ge, it has 6 O at 1.96 to 2.11 Å, where Al had 6 O at 1.86 to 1.97 Å.", "That near the conduction-band bottom, and at so high a charge, (−1/−3) may not lie in the gap at all, given the error of the correction for the cell's size.", "HSE06 often makes so wide a gap too narrow, by a few tenths of an eV or, in the widest, by over 2 eV, so levels may lie further from one edge or both than is given, and one just inside the true gap may be missed.", "The functionals r²SCAN and HSE06 agree that this defect can turn positive (a donor level) or negative (an acceptor level), but not on its charges: in r²SCAN it is stable at a charge of +1, −1, −2 and −3; in HSE06 at +1, −1 and −3. A level counts here however deep it is, and needn't dope the crystal. Further charges may be stable in HSE06. The one level that can be compared is (+1/−1): r²SCAN and HSE06 put it 70% and 69% of the way up their gaps, and differ by 1% of the gap. These results aren't independent: the hybrid starts from r²SCAN's structures and spins and tries no other charge, and r²SCAN takes HSE06's band edges. The defect wasn't calculated in DD-RSH-CAM.", "Across a series of dopants on Al's site in this crystal, r²SCAN, HSE06 and DD-RSH-CAM agree on the trend of the levels that all three give as values. Among 5 dopants, 13 pairs of those levels have the same charges and lie at least 5% of the gap apart in some functional, and all three put 13 of these pairs in the same order. That leaves out any level that one of them doesn't settle, on which they may agree less. On whether a dopant can turn positive, negative, both or neither anywhere in the gap, they agree for 6 of the 6 whose stable charges all three give."]}, "run_times": {"this_property": ["Our DFT code, r²SCAN single point (10 atoms, 100 k-points): 6 s on 4 vCPUs (Intel Xeon).", "Our DFT code, HSE06 single point with band energies (10 atoms, 4×4×4 k-mesh, bands at 1 k-point): 9 s on 16 vCPUs (AMD EPYC).", "Our DFT code, r²SCAN single point with band energies (10 atoms, 6×6×6 k-mesh, bands at 4 k-points): 5 s on 4 vCPUs (Intel Xeon).", "Our DFT code, r²SCAN DFPT Γ-point phonons, permittivity and Born charges with their ground state (10 atoms, 100 k-points, further k-points of its own for the field's response): 9 s on 16 vCPUs (AMD EPYC).", "pydefect, finite-size charge corrections, 33 runs: 2 to 3 s each on 4 vCPUs (Intel Xeon), summing to 67 s.", "Its runs, timed or not, include those on the perfect crystal, and the semilocal search for the defect's structures."]}}